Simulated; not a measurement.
{"material": "amorphous Ta₇₅Al₁₄Zr₁₁ oxide", "family": "amorphous high-κ oxides", "design": {"base": "Ta", "second": "Al", "second_percent": 14, "third": "Zr", "third_percent": 11, "fourth": null, "fourth_percent": 0, "nitrogen": 0}, "nominal_atomic_percent": {"Al": 4.24, "O": 69.74, "Ta": 22.69, "Zr": 3.33}, "method": "The learned potential PET-MAD-S 1.6 cooled 6 melts of about 99 atoms (starting temperature 4200 to 4500 K) at 91 to 99 K/ps, with its pressure corrected to DFT's, to 45% of their starting temperature, and then to 300 K in a few ps. r²SCAN+rVV10 then relaxed each glass's atoms and volume at 0 K. Springs kept the hot anions from pairing. So fast a quench leaves more disorder than a real glass has, and the composition may really crystallise or unmix. VASP then calculated the cells in r²SCAN+rVV10 at one k-point, without spin. A cell counts as relaxed if no force is over 0.15 eV/Å. A learned potential proposes how the ions follow a strain or a field, and directions in which it slides are pinned. That can leave one cell's modulus a fifth too high. The moduli are Voigt's averages, an upper bound. Neighbours are counted within 1.32 times the cation's usual distance to its three nearest anions, and their means are over the cations. The mean bond length averages each kind of bond's median. The formation energy is from the elements' crystals and molecules, whose runs had their own cutoff and k-meshes, with no correction. The electrons' responses are plain r²SCAN's. The spectrum is of independent electrons on a finer mesh, with the empty bands raised by HSE06's shift. Tauc's line is fitted where α is 30,000 to 200,000 per cm, and no gap is given where it ends well below the cells' lowest transitions. The index is at 633 nm, from ε∞ in a finite field, with that spectrum's dispersion.", "check_against_measurements": {"summary": "Against measurements on dense films and bulk glasses of oxides and oxynitrides, this method's mean error, and its root-mean-square error in a change, were: density 1% low and 5% (45 cases); Young's modulus 18% low and 21% (29 cases); index 1% high and 3% (34 cases); dielectric constant κ 3% low and 37% (76 cases); Tauc gap 13% low and 23% (31 cases, and 1 with no value). Over amorphous materials of all sorts, they were 1% high and 2% for 50 bond lengths, and 1% high and 13% for 53 coordination numbers. No formation energy or thermal conductivity was compared.", "properties": {"density": {"bar": "met", "least_change_taken_as_resolved": "12%"}, "Young's modulus": {"bar": "missed, with an error in a change of 21% (23% among films), against a bar of 11% and 64% for predicting no change", "least_change_taken_as_resolved": "26%"}, "refractive index": {"bar": "missed, with an error in a change of 4.1% among films, against a bar of 3.5% and 19% for predicting no change", "least_change_taken_as_resolved": "7%"}, "dielectric constant κ": {"bar": "missed, with an error in a change of 37% (45% among films), against a bar of 15% and 90% for predicting no change", "least_change_taken_as_resolved": "57%"}, "Tauc gap": {"bar": "missed, with an error in a change of 23%, against a bar of 9% and 39% for predicting no change", "least_change_taken_as_resolved": "26%"}, "mean bond length": {"bar": "missed, with an error in a change of 2.7% among films, against a bar of 2% and 22% for predicting no change", "least_change_taken_as_resolved": "4%"}, "mean coordination number": {"bar": "missed, with an error in a change of 13% (15% among films), against a bar of 10% and 69% for predicting no change", "least_change_taken_as_resolved": "17%"}}}, "density_g_per_cm3": {"mean": 6.925, "standard_error": 0.153, "cells": 6}, "youngs_modulus_gpa": {"mean": 91.731, "standard_error": 7.394, "cells": 6}, "refractive_index": {"mean": 2.025, "standard_error": 0.022, "cells": 4}, "static_dielectric_constant": {"mean": 16.235, "standard_error": 1.065, "cells": 4}, "tauc_gap_ev": {"mean": 4.806, "standard_error": 0.038, "cells": 4}, "mean_coordination": {"mean": 5.478, "standard_error": 0.065, "cells": 6}, "mean_bond_length_angstrom": {"mean": 1.955, "standard_error": 0.007, "cells": 6}, "formation_energy_ev_per_atom": {"mean": -3.097, "standard_error": 0.008, "cells": 6}, "reuss_lower_bound_on_youngs_modulus_gpa": 79.834, "neighbours": {"Al": {"O": {"number": 4.4, "median_distance_angstrom": 1.787}}, "O": {"Al": {"number": 0.265, "median_distance_angstrom": 1.787}, "Ta": {"number": 1.812, "median_distance_angstrom": 1.954}, "Zr": {"number": 0.299, "median_distance_angstrom": 2.115}}, "Ta": {"O": {"number": 5.57, "median_distance_angstrom": 1.954}}, "Zr": {"O": {"number": 6.2, "median_distance_angstrom": 2.115}}}, "spectrum": {"note": "Near and below the gap it includes the defect states that so fast a quench leaves.", "photon_energy_ev": [3.8, 4.3, 4.8, 5.3, 5.8, 6.3, 6.8, 7.3, 7.8], "epsilon_2": [0.0, 0.003, 0.042, 0.569, 2.189, 3.977, 5.104, 5.09, 4.684]}, "notes_on_the_results": {"remarks": ["HSE06's highest filled and lowest empty levels at Γ, which may be a defect's, lie 4.81, 4.23, 4.62, 4.61 eV apart in the cells. It puts the six levels on each side of the gap 1.07 eV further apart, on average, than r²SCAN does.", "Tauc's line is fitted to the cells' mean r²SCAN spectrum of independent electrons, raised by that much, where α is 30,000 to 200,000 cm⁻¹. α first reaches 10,000 cm⁻¹ at 4.95 eV and 100,000 cm⁻¹ at 5.45 eV.", "The cells' own indices are 2.091, 2.003, 2.004, 2.001, and those cells' mean density is 6.736 g/cm³."]}, "run_times": ["melt and quench on the learned potential PET-MAD-S 1.6 (with VASP's single points, to correct its pressure), 6 runs (96 to 103 atoms): 3,680 to 10,828 s each on 4 vCPUs (AMD EPYC, Intel Xeon).", "r²SCAN+rVV10 relaxation in VASP, 6 runs (96 to 103 atoms): 229 to 1,781 s each on 16 vCPUs (AMD EPYC, Intel Xeon).", "r²SCAN response to a field in VASP, 4 runs (96 to 103 atoms): 1,005 to 2,879 s each on 16 vCPUs (AMD EPYC, Intel Xeon).", "r²SCAN+rVV10 force constants in VASP, 4 runs (96 to 103 atoms): 428 to 870 s each on 16 vCPUs (AMD EPYC, Intel Xeon).", "r²SCAN+rVV10 elastic constants in VASP, 6 runs (96 to 103 atoms): 802 to 1,560 s each on 16 vCPUs (AMD EPYC, Intel Xeon).", "HSE06 levels in VASP, 4 runs (96 to 103 atoms): 93 to 323 s each on 16 vCPUs (AMD EPYC).", "r²SCAN optical spectrum in VASP, 4 runs (96 to 103 atoms): 349 to 795 s each on 16 vCPUs (AMD EPYC, Intel Xeon).", "r²SCAN response to a field in VASP (again, by damped steps, as the Born charges had missed their sum rule) (103 atoms): 2,183 s on 16 vCPUs (AMD EPYC)."]}